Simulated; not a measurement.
{"formula": "ScFe4B4", "space_group": "P2_1/m", "property": "electric field gradients and quadrupole couplings", "method": {"name": "r²SCAN", "program": "dft", "known_error": "In our tests on 74 crystals, none a known magnet or with a U, 83 quadrupole couplings lay typically 10% from the measured ones, but small ones can be far off, and in four salts with nearly degenerate d orbitals Fe's Mössbauer splittings were mostly 1.6 to 3 times too large."}, "notes": ["The gradients are for atoms at rest. Vzz is the tensor's principal value of largest size. A coupling is the size of eQVzz/h, for the isotope's tabulated quadrupole moment Q (Stone, IAEA, INDC(NDS)-0833, 2021). A site's number counts its element's sites in the structure's order.", "At Sc, Fe1, Fe2 and Fe3, a coarser mesh of k-points may change the gradient by up to a quarter, or by 0.04 × 10²¹ V/m² where it is small.", "The gradients are those of the magnetic state, whose order, uneven filling of the orbitals or slight distortion can give a site a gradient or an asymmetry that the structure's symmetry forbids. Where it makes a site's atoms differ, the largest is given. An NQR line leaves out the hyperfine field of that order, which would split it.", "The remaining notes are on the crystal's structure and ground state.", "r²SCAN puts the magnetic metals Cr, Fe and Co too low in energy beside many of their compounds, so one that has been made can seem unstable, most of all where that element is among its competing phases.", "r²SCAN can give a metal moments that are too large, or that the real one lacks, and can choose the wrong order."], "caution": "Some of these results are doubtful; see the notes after them.", "structure": {"cell": {"a": 5.08, "b": 4.81, "c": 6.98, "beta": 91.1}, "sites": [["Sc", "2e", 0.2103, 0.25, 0.2628], ["Fe", "2e", 0.0021, 0.25, 0.638], ["Fe", "2e", 0.4972, 0.25, 0.599], ["Fe", "4f", 0.3024, 0.0002, 0.8909], ["B", "2e", 0.65, 0.25, 0.8559], ["B", "2e", 0.9676, 0.25, 0.9371], ["B", "4f", 0.245, 0.5717, 0.588]], "relaxed_in": "r²SCAN", "starting_structure": "a calculated one from the Alexandria database"}, "values": {"sites": {"Sc": {"Vzz_1e21_V_per_m2": 1.82, "asymmetry": 0.9, "isotope": "45Sc", "quadrupole_coupling_size_MHz": 9.68, "highest_NQR_line_MHz": 1.89}, "Fe1": {"Vzz_1e21_V_per_m2": 1.98, "asymmetry": 0.33}, "Fe2": {"Vzz_1e21_V_per_m2": 1.56, "asymmetry": 0.84}, "Fe3": {"Vzz_1e21_V_per_m2": -1.12, "asymmetry": 0.57}, "B1": {"Vzz_1e21_V_per_m2": -0.71, "asymmetry": 0.51, "Vzz_axis": "at 26° to its shortest bond (to B)", "isotope": "11B", "quadrupole_coupling_size_MHz": 0.694, "highest_NQR_line_MHz": 0.362}, "B2": {"Vzz_1e21_V_per_m2": 1.14, "asymmetry": 0.81, "Vzz_axis": "along b", "isotope": "11B", "quadrupole_coupling_size_MHz": 1.12, "highest_NQR_line_MHz": 0.615}, "B3": {"Vzz_1e21_V_per_m2": 0.76, "asymmetry": 0.94, "Vzz_axis": "at 72° to its shortest bond (to B)", "isotope": "11B", "quadrupole_coupling_size_MHz": 0.748, "highest_NQR_line_MHz": 0.426}}}, "ground_state": {"method": "r²SCAN", "program": "dft", "energy_above_hull_meV_per_atom": 162, "magnetic_order": "ferrimagnetic"}, "notes_on_the_results": {"notes": ["By Löwdin's projections, B1's p orbital along the axis of Vzz holds 0.96 electrons, and the two across it 0.95 each on average; B2's p orbital along the axis of Vzz holds 0.81 electrons, and the two across it 0.98 each on average; B3's p orbital along the axis of Vzz holds 0.90 electrons, and the two across it 0.95 each on average. These counts move charge from anions to cations, so they compare only between sites with like neighbours, and to about 0.03 electron. In our tests an imbalance of under 0.2 electron followed the gradient poorly.", "Where the asymmetry is near 1, Vzz's sign and axis say little.", "The remaining notes are on the crystal's structure and ground state.", "The crystal's relaxation moved far from the starting structure.", "The crystal's relaxation began in space group P4_2/nmc with 18 atoms in the primitive cell, and didn't keep that symmetry.", "Another structure of this formula, one from Alexandria in space group P4_2/n, lies 31 meV per atom below the crystal.", "Against the structure on which the magnetic orders were first compared, the lowest one's relaxation strains the crystal by up to 2.9% and shifts atoms by up to 0.48 Å."]}, "run_times": {"this_property": ["r²SCAN single point with electric field gradients, 2 runs (18 atoms, spin-polarised): 91 s (1,120 k-points) and 91 s (490 k-points) on 16 vCPUs.", "r²SCAN single point (18 atoms, 490 k-points, spin-polarised): 2.1 min on 16 vCPUs (Intel Xeon).", "Together these used 82 vCPU-minutes."]}}